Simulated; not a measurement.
{"formula": "HgZnS2", "space_group": "Pna2_1", "property": "dielectric response", "method": {"name": "r²SCAN perturbation theory, at 0 K", "program": "dft", "known_error": "In our tests against measurements, in r²SCAN, electronic permittivities of main-group and closed-shell compounds were typically 4% too high (65 crystals), and static ones under 20 were 4% off (85, mostly measured at room temperature)."}, "notes": ["In our tests on crystals that have gaps under 1.5 eV and no Pb or Bi, the electronic permittivity was up to 40% off.", "The indices and the reflectance, at normal incidence, hold well below the gap and above the vibrations, and the polarisability is by Clausius and Mossotti's relation. A single permittivity is a mean over directions, and the single index and the reflectance follow from the mean electronic permittivity. The principal indices are listed lowest first, and the birefringence is their spread.", "Tensors have x along a and y in the plane of a and b, and a Born tensor is that of the atom at its site's listed position, with a row for each direction of the field. An element's sites are numbered in the structure's order.", "The listed frequencies are harmonic, at Γ and transverse, with each degenerate set given once. Stability away from Γ wasn't calculated.", "The static permittivity is for a cell that keeps its shape, so it leaves out any part from a piezoelectric strain.", "The values leave out spin–orbit coupling."], "caution": "Some of these results are doubtful; see the notes after them.", "values": {"static_permittivity": 13.3, "electronic_permittivity": 6.82, "ionic_permittivity": 6.44, "refractive_index": 2.61, "principal_refractive_indices": [2.576, 2.623, 2.635], "birefringence": 0.059, "reflectance_below_the_gap": 0.199, "electronic_polarisability_Å3_per_formula_unit": 14.2, "static_permittivity_tensor": [[13.1, 0, 0], [0, 12.7, 0], [0, 0, 14.0]], "electronic_permittivity_tensor": [[6.64, 0, 0], [0, 6.88, 0], [0, 0, 6.94]], "born_charges_e": [{"site": "Hg", "mean": 2.56, "tensor": [[2.5, -0.16, 0.08], [0.13, 2.53, 0.15], [-0.09, -0.17, 2.65]]}, {"site": "Zn", "mean": 2.07, "tensor": [[2.03, 0.16, -0.09], [-0.14, 2.03, -0.19], [0.08, 0.18, 2.13]]}, {"site": "S1", "mean": -2.32, "tensor": [[-2.25, -0.03, 0.01], [0.01, -2.29, -0.01], [-0.03, -0.03, -2.43]]}, {"site": "S2", "mean": -2.3, "tensor": [[-2.28, 0.06, -0.01], [-0.02, -2.27, 0.02], [0, 0.01, -2.35]]}], "infrared_active_frequencies_cm-1": [29, 33, 35, 44, 50, 50, 65, 71, 83, 85, 124, 145, 148, 158, 159, 217, 221, 224, 230, 236, 261, 263, 263, 271, 278, 293, 294, 300, 309, 314, 317, 320, 323], "permittivity_that_each_adds": [0.04, 0.09, 0.2, 0.14, 0.01, 0.03, 0.59, 0.43, 0.36, 0.1, 0.02, 0.15, 0.05, 0.0, 0.01, 1.25, 0.83, 0.57, 1.11, 0.04, 0.02, 0.07, 0.04, 0.11, 0.0, 0.0, 0.01, 0.0, 0.01, 0.06, 0.05, 0.01, 0.02], "other_optical_frequencies_cm-1": [31, 41, 53, 88, 125, 156, 230, 251, 266, 286, 309, 315], "highest_polar_longitudinal_frequency_cm-1": 329}, "structure": {"cell": {"a": 6.876, "b": 8.001, "c": 6.549}, "sites": [["Hg", "4a", 0.0878, 0.1244, 0], ["Zn", "4a", 0.0781, 0.6258, 0.0032], ["S", "4a", 0.0664, 0.6099, 0.6467], ["S", "4a", 0.0975, 0.1397, 0.6096]], "relaxed_in": "r²SCAN", "starting_structure": "a calculated one from the Alexandria database"}, "ground_state": {"method": "r²SCAN", "program": "dft", "energy_above_hull_meV_per_atom": 22, "magnetic_order": "none"}, "notes_on_the_results": {"notes": ["The k-mesh may be coarse for the vibrations. It wasn't refined further, since a small error in their forces would change the static permittivity by under 4%.", "The least direct gap is only 1.07 eV in r²SCAN, whose gaps are usually too narrow, so the electronic permittivity and the figures that grow with it may be too large. In our tests r²SCAN's ε∞ was 7% above measurement in GaAs, but 29% in Cu₂O, whose band edge has d states.", "Of the 6.44 that the ions add to the mean permittivity, 1.25 comes from the vibration at 217 cm⁻¹ (kinetic energy 78% S and 18% Zn), 1.11 from that at 230 cm⁻¹ (70% S and 27% Zn) and 0.83 from that at 221 cm⁻¹ (82% S and 14% Zn). The lowest vibration that adds 0.1 or more is at 35 cm⁻¹ (87% Hg), and adds 0.20. The polar vibrations' mean frequency, weighted by what each adds and taken over inverse squares, is 94 cm⁻¹. That leaves out those under 33 cm⁻¹, which together add only 0.04.", "The lowest optical vibration's kinetic energy is 91% Hg, and the highest one's 95% S.", "The remaining notes are on the crystal's structure and ground state.", "Without spin–orbit coupling, a narrow gap in r²SCAN of a compound of Sb, Te, Hg or Tl can be too wide as well as too narrow."]}, "run_times": {"this_property": ["r²SCAN DFPT Γ-point phonons, permittivity and Born charges with their ground state (16 atoms, 72 k-points, 294-point k-mesh for the density and further k-points of its own for the field's response): 9.0 min on 16 vCPUs (Intel Xeon)."]}}